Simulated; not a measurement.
{"material": "amorphous Sb₁₂Ge₁₁As₆Te₇₁", "nominal_atomic_percent": {"As": 6.0, "Ge": 11.0, "Sb": 12.0, "Te": 71.0}, "how_its_cells_were_made": "A learned potential (a NEP) cooled 6 melts of about 100 atoms (starting temperature 1200 K) at 0.7 K/ps, under 0.3 GPa, and another, PET-MAD, annealed them. VASP, in r²SCAN+rVV10 without spin, then relaxed each glass's atoms and volume at 0 K. The melts were cooled under a load, which was chosen to bring six trial glasses near their measured densities. So fast a quench leaves more disorder than a real glass has, and the composition may really crystallise or unmix.", "cell": "Number 4 of 6. One cell's values scatter about the glass's.", "atoms_in_the_cell": {"As": 6, "Ge": 11, "Sb": 12, "Te": 71}, "structure": {"method": "A learned potential's quench, last relaxed in r²SCAN+rVV10 by our DFT code.", "cubic_cell_side_angstrom": 15.137, "positions_angstrom": {"As": [[2.3, 11.34, 4.6], [2.18, 6.88, 10.28], [8.12, 5.28, 12.26], [11.75, 13.85, 14.72], [11.42, 14.04, 10.51], [0.24, 5.94, 7.6]], "Ge": [[5.91, 9.58, 4.43], [2.9, 14.1, 9.03], [1.09, 9.35, 3.74], [6.67, 2.29, 1.38], [12.07, 14.44, 8.09], [3.6, 2.42, 9.52], [7.4, 10.97, 7.53], [0.97, 5.03, 11.38], [13.66, 2.33, 11.81], [9.96, 0.79, 11.15], [9.95, 2.03, 6.98]], "Sb": [[2.3, 3.46, 1.69], [6.41, 15.13, 7.95], [4.58, 4.66, 13.49], [12.47, 6.76, 4.65], [12.66, 7.51, 11.33], [5.26, 6.52, 2.28], [12.54, 14.82, 3.29], [7.31, 11.56, 15.02], [10.95, 10.44, 9.04], [3.81, 12.63, 12.6], [13.25, 11.52, 6.01], [12.55, 10.62, 1.6]], "Te": [[15.0, 8.94, 12.24], [3.79, 9.55, 6.0], [5.29, 2.49, 7.12], [10.58, 13.2, 6.19], [4.32, 7.01, 11.69], [3.52, 15.04, 3.17], [3.07, 10.31, 14.03], [7.31, 7.36, 4.87], [1.3, 1.01, 8.94], [9.07, 8.97, 7.54], [2.43, 3.03, 12.2], [10.58, 12.85, 1.75], [6.94, 6.2, 0.01], [0.11, 9.0, 1.37], [11.06, 5.99, 7.05], [11.25, 9.38, 4.21], [2.33, 7.13, 4.51], [6.26, 3.7, 3.54], [0.76, 11.9, 15.12], [14.82, 5.62, 13.6], [12.82, 8.23, 8.58], [10.11, 5.21, 10.6], [1.67, 14.17, 13.66], [4.07, 13.69, 6.73], [9.24, 4.19, 5.76], [8.88, 0.19, 5.46], [14.59, 2.87, 14.44], [7.09, 11.82, 5.05], [13.63, 14.76, 11.69], [3.64, 3.13, 4.16], [9.13, 12.63, 12.99], [11.12, 2.77, 12.41], [14.86, 9.2, 6.0], [2.67, 5.17, 8.25], [13.86, 15.04, 0.82], [14.29, 4.38, 9.57], [14.43, 13.35, 7.85], [3.53, 12.28, 2.5], [0.34, 5.42, 3.33], [10.24, 1.35, 1.33], [8.57, 1.95, 9.24], [8.46, 12.78, 9.08], [5.24, 9.43, 1.93], [12.69, 3.6, 1.32], [5.27, 6.45, 6.66], [6.97, 11.27, 11.11], [2.89, 6.06, 0.62], [10.65, 9.55, 11.71], [6.57, 3.22, 11.73], [12.49, 1.72, 7.24], [11.79, 6.23, 0.54], [5.47, 13.65, 14.72], [5.27, 10.4, 8.94], [14.72, 11.14, 10.47], [10.6, 5.38, 3.01], [5.91, 9.59, 13.44], [4.42, 2.03, 0.11], [1.74, 0.13, 5.28], [13.18, 11.64, 14.0], [7.85, 7.02, 10.24], [10.43, 9.12, 0.12], [8.01, 0.05, 12.78], [6.43, 4.89, 8.61], [14.96, 1.5, 3.64], [9.06, 9.06, 2.54], [7.8, 0.0, 1.85], [14.3, 12.5, 3.6], [2.19, 11.49, 9.52], [14.94, 4.04, 5.71], [8.64, 3.78, 0.49], [4.87, 15.08, 10.51]]}}, "density": {"method": "The volume that VASP's r²SCAN+rVV10 gave after the learned potential's quench.", "known_error": "It was about 4% under the measured density in 32 chalcogenide glasses and films.", "g_per_cm3": 5.63}, "thermal_conductivity": {"method": "Calculated by the harmonic theory of Allen and Feldman, in r²SCAN+rVV10 without spin, by our plane-wave PAW DFT code. That relaxed the cell's atoms again at its volume, to 0.003 eV/Å, and found its force constants by perturbation theory, at 300 eV and Γ. They were interpolated to 4×4×4 wavevectors, with the long-ranged forces of the Born charges. A mode's diffusivity sums its couplings to the others by the heat flux, and we gave that sum's delta function a Gaussian's standard deviation of 0.27 meV, which is four spacings of the lower half of the modes. The modes have Bose–Einstein statistics, and the structure is frozen at every temperature. Anharmonicity, the long free paths of sound waves, any electrons' heat and a film's interfaces are left out.", "known_error": "It usually reads low, and it failed its check on changes. For about 35 chalcogenide glasses and films at room temperature, it gave a median of about 0.75 of the measured value, and 0.6 to 1.15 for eight in ten. Most bulk selenides read about 0.7, as did Ge₂Sb₂Te₅, the best-measured film, while one laboratory's films and two Te-rich glasses mostly read high. It followed the changes among bulk Ge–Ga–Se glasses, but among like tellurides it did worse than assuming none. Other temperatures are unchecked, and many such glasses soften or crystallise below 600 K.", "at_300_k_w_per_m_k": 0.144, "along_x_y_and_z_at_300_k_w_per_m_k": [0.145, 0.143, 0.143], "by_temperature_w_per_m_k": {"100 K": 0.136, "150 K": 0.141, "200 K": 0.143, "250 K": 0.143, "300 K": 0.144, "400 K": 0.144, "500 K": 0.145, "600 K": 0.145}}, "dielectric_response": {"method": "Perturbation theory in r²SCAN+rVV10 by our DFT code, on one shifted k-point, with the ions' part from the harmonic modes at Γ. One soft mode can dominate that part in a cell.", "known_error": "These weren't checked against measurements, and defect levels in a quenched cell's gap can inflate them. In 99 chalcogenide cells the electronic constant was a median 6% above that of a method in VASP, and the static one 9%. In this cell, the program warned that the k-points may be too few for this response.", "electronic_dielectric_constant": 20.8, "static_dielectric_constant": 43.1, "mean_born_charges_e": {"As": 0.58, "Ge": 2.21, "Sb": 3.56, "Te": -0.99}}, "run_times": ["r²SCAN+rVV10 relaxation, perturbation theory with a field and Allen–Feldman sums in our DFT code (100 atoms): 3,681 s on 16 vCPUs (AMD EPYC)."]}